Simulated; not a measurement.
{"formula": "LiPrO2", "space_group": "P2_1/c", "property": "electric field gradients and quadrupole couplings", "method": {"name": "r²SCAN", "program": "our DFT code", "known_error": "In our tests on 74 crystals, 83 quadrupole couplings of various elements lay typically 10% from the measured ones, and within 25% four times in five, though small ones can be far off."}, "notes": ["The gradients are for atoms at rest. Vzz is the tensor's principal value of largest size. A coupling is the size of eQVzz/h, for the isotope's tabulated quadrupole moment Q (Stone, IAEA, INDC(NDS)-0833, 2021). A site's number counts its element's sites in the structure's order.", "Any hyperfine field from the 4f moments of Pr is left out.", "The remaining notes are on the crystal's structure and ground state.", "Pr is calculated as trivalent, with its 4f electrons held in the core, so their moment and levels are left out. Its PAW file is pslibrary's, regenerated with an added f projector that was set by agreement with VASP.", "Pr's filled 4f level can really lie above the anions' bands, and narrow the gap greatly.", "The gap in r²SCAN is usually too narrow, unless a real 4f level lies inside it."], "caution": "Some of these results are doubtful; see the notes after them.", "values": {"sites": {"Li": {"Vzz_1e21_V_per_m2": -0.114, "asymmetry": 0.9, "Vzz_axis": "towards a neighbouring O", "isotope": "7Li", "quadrupole_coupling_size_MHz": 0.111, "highest_NQR_line_MHz": 0.062}, "Pr": {"Vzz_1e21_V_per_m2": null}, "O1": {"Vzz_1e21_V_per_m2": 1.61, "asymmetry": 0.36, "isotope": "17O", "quadrupole_coupling_size_MHz": 0.997, "highest_NQR_line_MHz": 0.292}, "O2": {"Vzz_1e21_V_per_m2": -1.41, "asymmetry": 0.5, "isotope": "17O", "quadrupole_coupling_size_MHz": 0.873, "highest_NQR_line_MHz": 0.251}}}, "structure": {"cell": {"a": 5.813, "b": 6.146, "c": 5.827, "beta": 102.26}, "sites": [["Li", "4e", 0.1638, 0.1418, 0.1888], ["Pr", "4e", 0.2989, 0.57, 0.1984], ["O", "4e", 0.0733, 0.6305, 0.7961], ["O", "4e", 0.4084, 0.2386, 0.9838]], "relaxed_in": "r²SCAN", "starting_structure": "a calculated one from the Materials Project"}, "ground_state": {"method": "r²SCAN", "program": "our DFT code", "energy_above_hull_meV_per_atom": 0, "magnetic_order_without_4f_moments": "none"}, "notes_on_the_results": {"notes": ["In 10²¹ V/m², Vzz comes out as +7.11 (asymmetry 0.85) at Pr. That isn't given as a value, since the 4f electrons are frozen as a round shell, which leaves out their own gradient.", "Where the asymmetry is near 1, Vzz's sign and axis say little.", "The remaining notes are on the crystal's structure and ground state.", "Learned potentials relaxed some other structures of this formula and put them higher, and DFT didn't calculate them, so one may still be lower."]}, "run_times": {"this_property": ["Our DFT code, r²SCAN single point with electric field gradients (16 atoms, 200 k-points): 5 s on 16 vCPUs (AMD EPYC)."]}}